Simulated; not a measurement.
{"formula": "Cs2TlRuCl6", "space_group": "Fm-3m", "property": "a calculation that gave no result", "of": {"calculation": "a Mössbauer calculation", "settings": {"element": "Ru"}}, "method": {"name": "a Mössbauer calculation, for the crystal as relaxed in r²SCAN+rVV10", "program": "dft"}, "notes": ["The remaining notes are on the crystal's structure and ground state.", "Without a U, the gap in r²SCAN+rVV10 of a compound with moments on an open d shell can be several times too narrow.", "The magnetic orders were compared without spin–orbit coupling, which is strong on Ru, and can change which is lowest.", "r²SCAN+rVV10 can choose the wrong magnetic order, or give one to a crystal that really has none."], "caution": "The crystal's structure or ground state is in some doubt; see the notes after the results.", "structure": {"cell": {"a": 10.641}, "sites": [["Cs", "8c", 0.25, 0.25, 0.25], ["Tl", "4a", 0, 0, 0], ["Ru", "4b", 0.5, 0.5, 0.5], ["Cl", "24e", 0.2773, 0, 0]], "relaxed_in": "r²SCAN+rVV10", "starting_structure": "a calculated one from the Open Quantum Materials Database"}, "ground_state": {"method": "r²SCAN+rVV10", "program": "dft", "energy_above_hull_meV_per_atom": 18, "magnetic_order": "ferromagnetic", "kind_of_order_is_decided_in_this_method": false}, "notes_on_the_results": {"notes": ["The electrons settled in another state when they were calculated again.", "The remaining notes are on the crystal's structure and ground state.", "The crystal's relaxation began in space group R-3 with 10 atoms in the primitive cell, and ended within 0.03 Å of the higher symmetry of space group Fm-3m.", "The magnetic order is undecided, since the lowest states are too close to rank with confidence. The spins lie 7.5 Å or more apart and hardly couple, so they would be paramagnetic at all but the lowest temperatures."]}, "run_times": {"this_calculation": ["r²SCAN+rVV10 single point with electric field gradients, 3 runs (10 atoms, 324 k-points, spin-polarised): 43 to 61 s each on 16 vCPUs (Intel Xeon), summing to 2.5 min."]}}